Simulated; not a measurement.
{"formula": "Li4Fe3V3Sb2O16", "space_group": "P1", "property": "magnetic ground state among collinear orders", "method": {"name": "r²SCAN+U (U = 2.5 eV on Fe and 1 eV on V)", "program": "dft", "known_error": "On oxides and halides with a U in our tests, it told rightly whether a magnet has a net moment or is an antiferromagnet in 158 of 184, missed measured ordered moments by 0.3 μB on average, and gave an order to 10 of 11 that really have none. Its competing phases and elements may have used any of our builds. Put on one zero, their energies agreed within 0.13 meV per atom in nine of ten, but about one magnetic run in fifty ended in another state."}, "notes": ["The moments are spins alone, and a site's is that within a sphere whose radius is about 0.4 of its atom's shortest bond.", "A label such as Fe1 counts that element's sites, in the structure's order.", "The values with spin–orbit coupling rest on a further run, with no atom moved and the spins started along c. All the others leave it out.", "In our tests on oxides, the gap in r²SCAN with a U missed measured ones by 0.5 eV on average, and was about as often too wide as too narrow."], "caution": "Some of these results are doubtful; see the notes after them.", "structure": {"cell": {"a": 5.907, "b": 5.912, "c": 9.651, "alpha": 90.01, "beta": 89.95, "gamma": 119.99}, "sites": [["Li", "1a", 0, 0, 0], ["Li", "1a", -0.0011, 0.0103, 0.5001], ["Li", "1a", 0.3278, 0.6698, 0.4139], ["Li", "1a", 0.6614, 0.3351, 0.9143], ["Fe", "1a", 0.6565, 0.8287, 0.7238], ["Fe", "1a", 0.8203, 0.6598, 0.2252], ["Fe", "1a", 0.8326, 0.1758, 0.223], ["V", "1a", 0.1689, 0.3519, 0.7256], ["V", "1a", 0.1706, 0.8354, 0.7256], ["V", "1a", 0.3439, 0.174, 0.2272], ["Sb", "1a", 0.3303, 0.6695, -0.0007], ["Sb", "1a", 0.6642, 0.3386, 0.4997], ["O", "1a", 0.0025, 0.0067, 0.3135], ["O", "1a", 0.0025, 0.0081, 0.8134], ["O", "1a", 0.0326, 0.5136, 0.8568], ["O", "1a", 0.1669, 0.3347, 0.1047], ["O", "1a", 0.1614, 0.8312, 0.1052], ["O", "1a", 0.3269, 0.671, 0.6168], ["O", "1a", 0.3298, 0.177, 0.6049], ["O", "1a", 0.4697, 0.9655, 0.8564], ["O", "1a", 0.4824, 0.5251, 0.8597], ["O", "1a", 0.5149, 0.4871, 0.3609], ["O", "1a", 0.5083, 0.0414, 0.3571], ["O", "1a", 0.6596, 0.3325, 0.1167], ["O", "1a", 0.6623, 0.8373, 0.1055], ["O", "1a", 0.8266, 0.1698, 0.6049], ["O", "1a", 0.8352, 0.674, 0.6045], ["O", "1a", 0.9585, 0.4827, 0.3577]], "relaxed_in": "r²SCAN+U (U = 2.5 eV on Fe and 1 eV on V)", "starting_structure": "a calculated one from the Materials Project"}, "values": {"magnetic_order": "ferrimagnetic", "kind_of_order_is_decided_in_this_method": true, "net_moment_μB_per_formula_unit": 9.0, "magnetisation_T": 0.36, "site_moments_μB": {"Fe1": 3.91, "Fe2": 3.93, "Fe3": 3.93, "V1": -1.46, "V2": -1.46, "V3": -1.42, "O1": 0.21, "O2": 0.1, "O4": 0.09, "O5": 0.06, "O6": 0.13, "O8": 0.11, "O9": 0.1, "O10": 0.1, "O11": 0.11, "O12": 0.23, "O13": 0.16, "O14": 0.06, "O15": 0.08, "O16": 0.2}, "with_spin_orbit": {"sizes_of_spin_moments_μB": {"Fe": 3.92, "V": 1.44, "O": {"from": 0.02, "to": 0.23}}, "net_spin_moment_μB_per_formula_unit": 9.0}, "without_it_on_the_same_k_points": {"sizes_of_spin_moments_μB": {"Fe": 3.93, "V": 1.44, "O": {"from": 0.02, "to": 0.23}}, "net_spin_moment_μB_per_formula_unit": 9.0}, "list_of_orders": [{"order": "spins opposed in all of the Fe2–V3 pairs at 2.84 Å, all of the Fe1–V1 pairs at 2.85 Å, none of the V1–V2 pairs at 2.86 Å, all of the Fe3–V3 pairs at 2.89 Å and none of the Fe1–V2 pairs at 3.02 Å", "energy_meV_per_magnetic_atom": -73}, {"order": "the ground state's order (spins opposed in all of the Fe2–V3 pairs at 2.84 Å, all of the Fe1–V1 pairs at 2.85 Å, none of the V1–V2 pairs at 2.86 Å, all of the Fe3–V3 pairs at 2.89 Å and all of the Fe1–V2 pairs at 3.02 Å)", "energy_meV_per_magnetic_atom": -61}, {"order": "spins opposed in all of the Fe2–V3 pairs at 2.84 Å, all of the Fe1–V1 pairs at 2.85 Å, none of the V1–V2 pairs at 2.86 Å, none of the Fe3–V3 pairs at 2.89 Å and all of the Fe1–V2 pairs at 3.02 Å", "energy_meV_per_magnetic_atom": -58}, {"order": "parallel spins", "energy_meV_per_magnetic_atom": 0}]}, "ground_state": {"method": "r²SCAN+U", "program": "dft", "energy_above_hull_meV_per_atom": 23}, "notes_on_the_results": {"notes": ["By their coarse meshes of k-points, the list's energies can be several meV off.", "The crystal's structure is within 0.1 Å of space group Cm.", "Spins are opposed in all of the Fe2–V3 pairs at 2.84 Å and in all of the Fe1–V1 pairs at 2.85 Å.", "This is the lowest state found from 98 collinear starts. The list's distances and energies, per Fe or V atom, are from rougher runs with fewer k-points, on one structure close to the final one. With the two compared states relaxed and with the full k-points, this state lies 51 meV per Fe or V atom below parallel spins. The order that is lowest in the list was relaxed too, and ended clearly higher. The list leaves out further states, from −58 up.", "Parallel spins gain 7.4 meV per Fe or V atom when they are relaxed from the opposed order's symmetrised structure and larger moments. That shifts atoms by up to 0.25 Å, and the gain includes any tilts or other moves that come with it. The comparison of the orders is with that state.", "The electrons with a U may settle in several states, and this is the lowest that a search found in this cell."]}}